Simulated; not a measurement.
{"formula": "CuFe2O4", "space_group": "Imma", "property": "electronic permittivity and Born charges", "method": {"name": "HSE06 perturbation theory, with the ions held, on the structure from r²SCAN+U (U = 2.5 eV on Fe), in its magnetic order", "program": "dft", "known_error": "In our tests of HSE06 on 15 magnetic insulators, beside four in which it gave no value or didn't finish, the electronic permittivity was typically 6% from the measured one, and no crystal's mean error was much over 10%, except in two compounds of Eu, whose values were 20 and 51% too high."}, "notes": ["The indices and the reflectance, at normal incidence, hold well below the gap and above the vibrations, and the polarisability is by Clausius and Mossotti's relation. A single permittivity is a mean over directions, and the single index and the reflectance follow from the mean electronic permittivity. The principal indices are listed lowest first, and the birefringence is their spread.", "Tensors have x along a and y in the plane of a and b, and a Born tensor is that of the atom at its site's listed position, with a row for each direction of the field. An element's sites are numbered in the structure's order.", "The structure's stability wasn't tested in HSE06.", "The remaining notes are on the crystal's structure and ground state.", "r²SCAN binds monovalent Cu in oxides too weakly against divalent Cu and the metal, by about 0.1 eV for each Cu atom in our test against measurement. So it makes Cu₂O unstable against CuO and Cu, though the real one is stable.", "r²SCAN+U can choose the wrong magnetic order, or give one to a crystal that really has none."], "caution": "Some of these results are doubtful; see the notes after them.", "values": {"electronic_permittivity": 5.45, "refractive_index": 2.34, "principal_refractive_indices": [2.241, 2.366, 2.396], "birefringence": 0.155, "reflectance_below_the_gap": 0.16, "electronic_polarisability_Å3_per_formula_unit": 10.6, "electronic_permittivity_tensor": [[5.74, 0, 0], [0, 5.6, 0], [0, 0, 5.02]], "born_charges_e": [{"site": "Cu", "mean": 2.07, "tensor": [[2.38, 0, 0.14], [0, 2.18, 0], [0.17, 0, 1.65]]}, {"site": "Fe1", "mean": 3.94, "tensor": [[3.55, 0, 0], [0, 4.42, -0.21], [0, -0.55, 3.85]]}, {"site": "Fe2", "mean": 3.42, "tensor": [[3.7, 0, 0], [0, 3.27, 0], [0, 0, 3.29]]}, {"site": "O1", "mean": -2.19, "tensor": [[-1.7, 0, 0], [0, -2.54, 0.6], [0, 0.53, -2.34]]}, {"site": "O2", "mean": -2.52, "tensor": [[-3.12, 0, 0.84], [0, -2.39, 0], [0.86, 0, -2.05]]}]}, "structure": {"cell": {"a": 5.76, "b": 5.819, "c": 8.852}, "sites": [["Cu", "4c", 0.25, 0.25, 0.25], ["Fe", "4a", 0, 0, 0], ["Fe", "4e", 0, 0.25, 0.6403], ["O", "8h", 0, 0.0194, 0.2352], ["O", "8i", 0.2361, 0.25, 0.9834]], "relaxed_in": "r²SCAN+U (U = 2.5 eV on Fe)", "starting_structure": "a calculated one from the Open Quantum Materials Database"}, "ground_state": {"method": "r²SCAN+U", "program": "dft", "energy_above_hull_meV_per_atom": 35, "magnetic_order": "ferrimagnetic"}, "notes_on_the_results": {"notes": ["Where the gap without exact exchange is narrow or closed, as it is here, HSE06's electronic permittivity can be far off.", "The remaining notes are on the crystal's structure and ground state.", "The crystal has moments on Cu, which has no U, and in our tests on such compounds the gap in r²SCAN+U was typically a third of HSE06's."]}, "run_times": {"this_property": ["HSE06 single point (14 atoms, 72 k-points, spin-polarised): 33 s on 16 vCPUs (AMD EPYC).", "HSE06 DFPT permittivity and Born charges with their ground state (14 atoms, 72 k-points, further k-points of its own for the field's response, spin-polarised): 2.6 min on 32 vCPUs (AMD EPYC).", "Together these used 93 vCPU-minutes."]}}